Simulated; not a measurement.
{"formula": "Li4Pr3Ge4", "space_group": "Immm", "property": "phonon-limited electrical resistivity", "method": {"name": "Harmonic phonons and their coupling to the electrons by linear response in r²SCAN, without spin–orbit coupling, and then the Boltzmann equation, whose result our own script scales to the converged plasma energy", "program": "our DFT code", "known_error": "In our tests it gave 0.35 to 1.6 times the measured resistivities of 37 compounds, and typically 0.85 times, but no crystal in those tests has 4f moments."}, "notes": ["The mesh of phonons stands for a supercell 13 Å wide. The electrons' smearing of 0.4 eV, with which the phonons were calculated, can hide a weak charge-density wave. For the sums over the Fermi surface, the phonons and their coupling were interpolated onto a much denser mesh.", "The resistivity that is given without an axis is the inverse of the conductivity's mean over directions, the mean free path is a mean too, and the plasma energy a root mean square.", "The 4f moments of Pr, which would scatter the carriers too, are left out.", "In our tests on 20 superconductors, λ in r²SCAN was typically 1.5 times the value inferred from experiment.", "The remaining notes are on the crystal's structure and ground state.", "Pr is calculated as trivalent, with its 4f electrons held in the core, so their moment and levels are left out. Its PAW file is pslibrary's, regenerated with an added f projector that was set by agreement with VASP."], "caution": "Some of these results are doubtful; see the notes after them.", "values": {"resistivity_300K_microohm_cm": 42, "resistivity_by_axis_300K_microohm_cm": {"a": 28, "b": 60, "c": 54}, "resistivity_rise_300K_percent_per_K": 0.36, "resistivity_77K_microohm_cm": 7.0, "resistivity_of_8nm_wire_along_best_of_three_axes_300K_microohm_cm": 47, "current_weighted_mean_free_path_300K_nm": 9.4, "drude_lifetime_300K_fs": 16, "electronic_thermal_conductivity_by_wiedemann_franz_300K_W_per_m_K": 17, "plasma_energy_eV": 2.7, "plasma_energy_by_axis_eV": {"a": 3.3, "b": 2.2, "c": 2.5}, "root_mean_square_fermi_speed_1e6_m_per_s": 0.5, "states_of_both_spins_at_fermi_level_per_eV_per_atom": 0.23, "electron_phonon_coupling_lambda": 0.27, "transport_electron_phonon_coupling": 0.27, "phonon_energy_below_which_half_of_the_transport_coupling_lies_meV": 15, "phonon_energy_below_which_half_of_the_resistivity_at_77K_lies_meV": 14}, "structure": {"cell": {"a": 4.458, "b": 6.879, "c": 14.848}, "sites": [["Li", "8l", 0, 0.31, 0.3287], ["Pr", "2a", 0, 0, 0], ["Pr", "4j", 0.5, 0, 0.368], ["Ge", "4h", 0, 0.1829, 0.5], ["Ge", "4i", 0, 0, 0.213]], "relaxed_in": "r²SCAN", "starting_structure": "a measured one from the Crystallography Open Database"}, "ground_state": {"method": "r²SCAN", "program": "our DFT code", "energy_above_hull_meV_per_atom": 0, "magnetic_order_without_4f_moments": "none"}, "notes_on_the_results": {"notes": ["In μΩ cm, the resistivity is 1207 times the transport coupling, λ_tr, over the square of the plasma energy in eV, times 0.95 for how fully 300 K excites the phonons, and times 0.98 for the rest: the current favours the states that scatter least, and the bands change within kT of the Fermi level. The rise with temperature and the value at 77 K are by Ziman's formula, which at 77 K lay 10 to 80% above the full Boltzmann equation in our tests.", "The wire is a square one along a, the best of three directions at right angles, whose walls scatter every electron diffusely. Wires in other directions may differ: in our two tests on cubic metals, they gave up to 7% more in NiAl, and about twice as much in ReO₃.", "The mean free path isn't scaled to the converged plasma energy, and its convergence with the mesh for the Fermi surface wasn't checked. With an eighth of the points on the mesh for the Fermi surface, the resistivity comes out 2% lower, and changes by up to 3% along single directions, and the wire's differs by under 1%. The full mesh's density of states is within 3% of the converged one. The phonons' own mesh wasn't refined. The phonons were calculated directly at none of the wavevectors that would double the primitive cell, so an instability there could be missed."]}, "run_times": {"this_property": ["Our DFT code, r²SCAN single point (11 atoms, 48 k-points): 15 s on 4 vCPUs (AMD EPYC).", "Our DFT code, r²SCAN single point (11 atoms, 432 k-points): 24 s on 16 vCPUs (Intel Xeon).", "Our DFT code, r²SCAN relaxation (11 atoms, 200 k-points, 4 steps): 13 s on 16 vCPUs (Intel Xeon).", "Our DFT code, r²SCAN DFPT electron–phonon coupling with its ground state, Boltzmann resistivity and Eliashberg equations (11 atoms, 72 k-points, 9-point q-mesh, 1,944-point fine k- and q-mesh): 32 min on 60 vCPUs (Intel Xeon).", "Together these used 32 vCPU-hours."]}}